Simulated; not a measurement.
{"material": "Hf0.5Zr0.5O2 with La on 6.25% of the cation sites, Y on 6.25% of the cation sites and compensating vacancies on 3.12% of the O sites, stress-free", "wanted": "its permittivity, stiffness and piezoelectric constants", "series": ["Hf0.5Zr0.5O2 with 2 La on cation sites, 2 X on cation sites and 2 anion vacancies, in a cell of 32 formula units, stress-free: the element X changes", "Hf0.5Zr0.5O2 with n La on cation sites, n Y on cation sites and n anion vacancies, in a cell of 32 formula units, stress-free: the number n changes", "Fluorite oxides with 2 La on cation sites, 2 Y on cation sites and 2 anion vacancies, in a cell of 32 formula units, stress-free: the host changes"], "method": "Plane-wave PAW DFT in our DFT code, at 0 K, in a neutral periodic cell of 32 formula units, Hf14Zr14La2Y2O62, with a smooth cutoff centred at 570 eV (510 in HSE06). Structures were searched with the learned potential PET-MAD, and relaxed on the forces of r²SCAN+rVV10. The cations are in one fixed quasi-random arrangement. Vacancies and guest anions are on the lowest sites that a search of each stress-free phase found. The search for the tetragonal phase leans against forms in which Hf and Zr lose their eighth bond, so such a form can lie lower. The cell's edges are relaxed and its angles held, but for the monoclinic one. Values in r²SCAN, PBEsol, LDA and HSE06 are each relaxed again in that functional, on its own lattice. Gaps are between the last filled and the first empty level on four k-points that include Γ, after a search for lower electronic states. Optical permittivities and Born charges are by perturbation theory, on k-points that our DFT code refines. The ions' harmonic response, the stiffness and the Berry phases are by finite differences on the k-point (¼, ¼, ¼), and in HSE06 on those four points.", "definitions": "Permittivities are relative and at fixed strain, stiffnesses are at fixed field, and piezoelectric constants are the proper ones. All are those of one domain, with no part from moving walls, hopping defects or a change of phase. Axes 1, 2 and 3 are x, y and z, which lie along or near each cell's a, b and c. In the polar phase a is the long axis, and c points along the polarisation as counted from the fluorite structure. The tetragonal phase has a cell like the fluorite's, and its fourfold axis is that of its largest shift, which is usually a. d33f is along c, with the plane across it clamped. A mean is a third of the trace. The effective polar frequency is that at which one vibration with all the Born charges' strength would give the ions' part of the permittivity. The shifts are means along axis 3, for a field or a strain along it, and linearity is tested only there. Coordinations are Hoppe's effective ones.", "known_errors": ["Mean errors of r²SCAN+rVV10 against measurements at room temperature, with marks that were set beforehand: monoclinic and polar fluorites' static permittivity, 17% on 4 values (mark 25%); bulk yttria-stabilised zirconia's static permittivity, 21% on 4 values (mark 20%) and 44% on 1 change with doping, which misses; doped tetragonal and cubic films' static permittivity, 41% on 6 values (mark 25%), which misses; yttria-stabilised zirconia's optical permittivity, 9% on 1 value (mark 10%).", "For HfO2 and its alloys alone, the sizes were off by these amounts: static permittivity −31 to +145% (8 values).", "For ZrO2 and its alloys alone, the sizes were off by these amounts: static permittivity −11 to +27% (6 values); optical permittivity +9% (1 value).", "Laboratories differ by up to about half on these permittivities. Stiffnesses, piezoelectric constants, strained films and uncompensated vacancies weren't checked against measurements.", "Against denser k-meshes, in one or two doped cells, the semilocal permittivities, stiffnesses and e33 moved by 0.2% at most, and the shears' e by under 2%, but the one k-point splits tetragonal HfO2's two equal principal values by up to 6%.", "In 16 polar cells VASP, along our DFT code's patterns of shifts, differed on average by 2.9% in the ions' part of ε33, 3.7% in e33 and 0.6% in C33.", "In 3 doped hafnias, the standard deviation between two or three quasi-random arrangements was 0 to 2% in the monoclinic phase's mean static permittivity, 1 to 5% in the polar one's, 18 to 39% in the tetragonal one's and 7 to 43% in e33.", "In 5 doped zirconias, the standard deviation between two or three quasi-random arrangements was 0 to 1% in the monoclinic phase's mean static permittivity, 1 to 10% in the polar one's, 2 to 7% in the tetragonal one's and 3 to 32% in e33."], "doubts": ["Some of these results are doubtful; see the notes after them."], "phases": {"polar orthorhombic (Pca2₁)": {"mean_static_permittivity": {"r²SCAN+rVV10": 24.2, "r²SCAN": 25.0, "PBEsol": 25.7, "LDA": 24.7, "HSE06": 24.3}, "static_permittivity_11_22_33": {"r²SCAN+rVV10": [21.2, 24.8, 26.5], "r²SCAN": [21.6, 25.8, 27.5], "PBEsol": [22.5, 26.8, 27.8], "LDA": [21.5, 25.5, 27.2], "HSE06": [20.9, 24.9, 27.0]}, "mean_optical_permittivity": {"r²SCAN+rVV10": 4.76, "r²SCAN": 4.73, "PBEsol": 5.17, "LDA": 5.18, "HSE06": 4.42}, "e33_C_per_m2": {"r²SCAN+rVV10": -0.99, "r²SCAN": -0.81, "PBEsol": -0.88, "LDA": -1.09, "HSE06": -0.72}, "e31_C_per_m2": {"r²SCAN+rVV10": -0.55, "r²SCAN": -0.73, "PBEsol": -0.48, "LDA": -0.07, "HSE06": -0.77}, "e32_C_per_m2": {"r²SCAN+rVV10": -1.04, "r²SCAN": -1.0, "PBEsol": -0.93, "LDA": -0.92, "HSE06": -0.92}, "e15_C_per_m2": {"r²SCAN+rVV10": 0.12, "r²SCAN": 0.07, "PBEsol": 0.13, "LDA": 0.23, "HSE06": 0.05}, "e24_C_per_m2": {"r²SCAN+rVV10": 0.7, "r²SCAN": 0.68, "PBEsol": 0.74, "LDA": 0.84, "HSE06": 0.62}, "d33_pm_per_V": {"r²SCAN+rVV10": -1.8, "r²SCAN": -1.1, "PBEsol": -1.7, "LDA": -2.8, "HSE06": -0.9}, "d31_pm_per_V": {"r²SCAN+rVV10": 0.0, "r²SCAN": -1.0, "PBEsol": 0.1, "LDA": 1.9, "HSE06": -1.4}, "d32_pm_per_V": {"r²SCAN+rVV10": -2.2, "r²SCAN": -2.0, "PBEsol": -2.0, "LDA": -2.3, "HSE06": -1.7}, "d15_pm_per_V": {"r²SCAN+rVV10": 2.0, "r²SCAN": 1.4, "PBEsol": 2.2, "LDA": 3.6, "HSE06": 1.1}, "d24_pm_per_V": {"r²SCAN+rVV10": 9.4, "r²SCAN": 9.2, "PBEsol": 10.8, "LDA": 12.1, "HSE06": 8.2}, "d33f_pm_per_V": {"r²SCAN+rVV10": -2.63, "r²SCAN": -2.12, "PBEsol": -2.43, "LDA": -2.91, "HSE06": -1.85}, "C11_C22_C33_GPa": {"r²SCAN+rVV10": [333, 366, 370], "r²SCAN": [313, 362, 369], "PBEsol": [320, 355, 360], "LDA": [351, 377, 379], "HSE06": [306, 372, 378]}, "C23_C13_C12_GPa": {"r²SCAN+rVV10": [133, 120, 140], "r²SCAN": [130, 110, 130], "PBEsol": [130, 118, 135], "LDA": [142, 137, 153], "HSE06": [130, 103, 125]}, "C44_C55_C66_GPa": {"r²SCAN+rVV10": [75, 67, 97], "r²SCAN": [74, 60, 94], "PBEsol": [70, 62, 91], "LDA": [72, 70, 97], "HSE06": [76, 58, 94]}, "Hill_bulk_and_shear_moduli_GPa": {"r²SCAN+rVV10": [205, 91], "r²SCAN": [197, 88], "PBEsol": [199, 86], "LDA": [219, 90], "HSE06": [195, 89]}, "gap_eV": {"r²SCAN+rVV10": 4.23, "r²SCAN": 4.27, "PBEsol": 3.78, "LDA": 3.76, "HSE06": 5.41}, "lattice_constants_A": {"r²SCAN+rVV10": [5.273, 5.097, 5.149], "r²SCAN": [5.29, 5.108, 5.163], "PBEsol": [5.262, 5.09, 5.141], "LDA": [5.212, 5.052, 5.1], "HSE06": [5.281, 5.102, 5.154]}, "what_explains_them_in_r²SCAN+rVV10": {"volume_per_cation_site_A3": 34.59, "density_g_per_cm3": 7.836, "by_element": {"La": {"coordination": 7.0, "bond_A": 2.414, "bader_charge_e": 2.15, "mean_born_charge_e": 4.26, "shift_against_O_pm_per_MV_per_cm": 1.09, "shift_against_O_pm_per_percent_of_strain": -1.6}, "Hf": {"coordination": 6.5, "bond_A": 2.124, "bader_charge_e": 2.72, "mean_born_charge_e": 5.17, "shift_against_O_pm_per_MV_per_cm": 0.98, "shift_against_O_pm_per_percent_of_strain": -0.79}, "Zr": {"coordination": 6.6, "bond_A": 2.145, "bader_charge_e": 2.68, "mean_born_charge_e": 5.28, "shift_against_O_pm_per_MV_per_cm": 0.94, "shift_against_O_pm_per_percent_of_strain": -0.69}, "Y": {"coordination": 6.7, "bond_A": 2.287, "bader_charge_e": 2.24, "mean_born_charge_e": 3.94, "shift_against_O_pm_per_MV_per_cm": 0.99, "shift_against_O_pm_per_percent_of_strain": -1.3}, "O": {"coordination": 3.3, "bond_A": 2.147, "bader_charge_e": -1.36, "mean_born_charge_e": -2.62}}, "largest_shear_stress_that_the_held_shape_leaves_GPa": 1.4, "anions'_mean_polar_shift_A": 0.234, "vacancies'_and_guest_anions'_sites": [{"what": "anion vacancy", "bonded_sites": ["Hf", "Y", "Zr"], "nearest_dopant_A": 2.0, "nearest_vacancy_A": 5.8}, {"what": "anion vacancy", "bonded_sites": ["Hf", "Hf", "Zr"], "nearest_dopant_A": 3.5, "nearest_vacancy_A": 5.8}], "effective_polar_frequency_per_cm": 286, "ions'_part_of_the_permittivity_33": {"linear": 21.8, "between fields of ±1 MV/cm": 21.9}, "with_the_ions_clamped": {"e33_C_per_m2": 0.49, "C33_GPa": 414}, "ions'_part_of_e33_C_per_m2": {"linear": -1.48, "between strains of ±0.5%": -1.48}}}, "tetragonal (P4₂/nmc)": {"mean_static_permittivity": {"r²SCAN+rVV10": 38.2, "r²SCAN": 40.3, "PBEsol": 40.3, "LDA": 34.2, "HSE06": 37.7}, "static_permittivity's_principal_values": {"r²SCAN+rVV10": [25.5, 42.0, 47.2], "r²SCAN": [25.4, 42.6, 52.9], "PBEsol": [27.3, 43.5, 50.0], "LDA": [26.5, 35.9, 40.3], "HSE06": [24.9, 39.0, 49.1]}, "mean_optical_permittivity": {"r²SCAN+rVV10": 4.83, "r²SCAN": 4.79, "PBEsol": 5.26, "LDA": 5.27, "HSE06": 4.49}, "Hill_bulk_and_shear_moduli_GPa": {"r²SCAN+rVV10": [197, 60]}, "gap_eV": {"r²SCAN+rVV10": 4.59, "r²SCAN": 4.5, "PBEsol": 4.1, "LDA": 4.08, "HSE06": 5.67}, "lattice_constants_A": {"r²SCAN+rVV10": [5.131, 5.13, 5.166], "r²SCAN": [5.146, 5.151, 5.186], "PBEsol": [5.12, 5.121, 5.151], "LDA": [5.08, 5.079, 5.099], "HSE06": [5.133, 5.142, 5.171]}, "share_of_Hf_and_Zr_with_eight_bonds_of_those_that_vacancies_allow": {"r²SCAN+rVV10": 0.86, "r²SCAN": 0.67, "PBEsol": 0.86, "LDA": 0.9, "HSE06": 0.67}, "what_explains_them_in_r²SCAN+rVV10": {"volume_per_cation_site_A3": 34.0, "density_g_per_cm3": 7.973, "by_element": {"La": {"coordination": 7.9, "bond_A": 2.425, "bader_charge_e": 2.15, "mean_born_charge_e": 4.22, "shift_against_O_pm_per_MV_per_cm": 0.64}, "Hf": {"coordination": 6.5, "bond_A": 2.137, "bader_charge_e": 2.73, "mean_born_charge_e": 5.23, "shift_against_O_pm_per_MV_per_cm": 0.85}, "Zr": {"coordination": 6.9, "bond_A": 2.162, "bader_charge_e": 2.69, "mean_born_charge_e": 5.36, "shift_against_O_pm_per_MV_per_cm": 0.86}, "Y": {"coordination": 7.6, "bond_A": 2.327, "bader_charge_e": 2.26, "mean_born_charge_e": 4.0, "shift_against_O_pm_per_MV_per_cm": 0.72}, "O": {"coordination": 3.4, "bond_A": 2.168, "bader_charge_e": -1.37, "mean_born_charge_e": -2.66}}, "largest_shear_stress_that_the_held_shape_leaves_GPa": 0.8, "anions'_mean_tetragonal_shift_along_a_b_c_A": [0.09, 0.06, 0.16], "vacancies'_and_guest_anions'_sites": [{"what": "anion vacancy", "bonded_sites": ["Hf", "Hf", "Zr", "Zr"], "nearest_dopant_A": 4.0, "nearest_vacancy_A": 5.7}, {"what": "anion vacancy", "bonded_sites": ["Hf", "Hf", "Zr", "Zr"], "nearest_dopant_A": 4.0, "nearest_vacancy_A": 5.7}], "effective_polar_frequency_per_cm": 220, "ions'_part_of_the_permittivity_33": {"linear": 21.1, "between fields of ±1 MV/cm": 21.2}}}, "monoclinic (P2₁/c)": {"mean_static_permittivity": {"r²SCAN+rVV10": 19.5, "r²SCAN": 20.0, "PBEsol": 20.5, "LDA": 19.3, "HSE06": 19.2}, "static_permittivity's_principal_values": {"r²SCAN+rVV10": [16.7, 20.4, 21.4], "r²SCAN": [17.1, 20.9, 22.0], "PBEsol": [17.5, 21.3, 22.5], "LDA": [16.6, 20.2, 21.1], "HSE06": [16.8, 19.9, 21.0]}, "mean_optical_permittivity": {"r²SCAN+rVV10": 4.65, "r²SCAN": 4.61, "PBEsol": 5.03, "LDA": 5.05, "HSE06": 4.3}, "Hill_bulk_and_shear_moduli_GPa": {"r²SCAN+rVV10": [166, 87]}, "gap_eV": {"r²SCAN+rVV10": 3.9, "r²SCAN": 3.97, "PBEsol": 3.46, "LDA": 3.4, "HSE06": 5.09}, "lattice_constants_A": {"r²SCAN+rVV10": [5.304, 5.15, 5.244], "r²SCAN": [5.336, 5.176, 5.246], "PBEsol": [5.31, 5.157, 5.23], "LDA": [5.252, 5.109, 5.196], "HSE06": [5.339, 5.183, 5.231]}, "what_explains_them_in_r²SCAN+rVV10": {"angles_deg": [90.0, 90.0, 98.1], "volume_per_cation_site_A3": 35.45, "density_g_per_cm3": 7.645, "by_element": {"La": {"coordination": 6.4, "bond_A": 2.4, "bader_charge_e": 2.14, "mean_born_charge_e": 4.26, "shift_against_O_pm_per_MV_per_cm": 0.76}, "Hf": {"coordination": 6.5, "bond_A": 2.124, "bader_charge_e": 2.71, "mean_born_charge_e": 5.15, "shift_against_O_pm_per_MV_per_cm": 0.58}, "Zr": {"coordination": 6.4, "bond_A": 2.136, "bader_charge_e": 2.67, "mean_born_charge_e": 5.19, "shift_against_O_pm_per_MV_per_cm": 0.61}, "Y": {"coordination": 6.4, "bond_A": 2.267, "bader_charge_e": 2.25, "mean_born_charge_e": 4.0, "shift_against_O_pm_per_MV_per_cm": 0.66}, "O": {"coordination": 3.3, "bond_A": 2.142, "bader_charge_e": -1.36, "mean_born_charge_e": -2.6}}, "largest_shear_stress_that_the_held_shape_leaves_GPa": 0.4, "vacancies'_and_guest_anions'_sites": [{"what": "anion vacancy", "bonded_sites": ["Hf", "Y", "Zr"], "nearest_dopant_A": 2.1, "nearest_vacancy_A": 7.5}, {"what": "anion vacancy", "bonded_sites": ["Hf", "La", "Zr"], "nearest_dopant_A": 2.1, "nearest_vacancy_A": 7.5}], "effective_polar_frequency_per_cm": 324, "ions'_part_of_the_permittivity_33": {"linear": 15.8, "between fields of ±1 MV/cm": 15.8}}}}, "changes": {"from": "Hf0.5Zr0.5O2, stress-free", "the polar phase's mean static permittivity": {"r²SCAN+rVV10": 1.3, "r²SCAN": 1.4, "PBEsol": 1.5, "LDA": 2.0, "HSE06": 1.6, "methods_agree_on_the_sign": "yes"}, "the polar phase's e33, in C/m²": {"r²SCAN+rVV10": 0.53, "r²SCAN": 0.56, "PBEsol": 0.56, "LDA": 0.52, "HSE06": 0.63, "methods_agree_on_the_sign": "yes"}, "the polar phase's d33 with its plane clamped, in pm/V": {"r²SCAN+rVV10": 1.25, "r²SCAN": 1.36, "PBEsol": 1.39, "LDA": 1.25, "HSE06": 1.47, "methods_agree_on_the_sign": "yes"}, "the tetragonal phase's mean static permittivity": {"r²SCAN+rVV10": -22.0, "r²SCAN": -37.0, "PBEsol": -23.1, "LDA": -12.0, "HSE06": -25.2, "methods_agree_on_the_sign": "yes"}, "the monoclinic phase's mean static permittivity": {"r²SCAN+rVV10": 1.0, "r²SCAN": 1.2, "PBEsol": 1.1, "LDA": 0.8, "HSE06": 1.1, "methods_agree_on_the_sign": "yes"}}, "r²SCAN+rVV10_structure_of_the_polar_phase": {"cell_A": [[10.546, 0.0, 0.0], [0.0, 10.193, 0.0], [0.0, 0.0, 10.298]], "fractional_positions": {"La": "0.9886 0.0018 0.9987; 0.5082 0.4957 0.4971", "Hf": "0.9832 0.9897 0.5079; 0.0180 0.7570 0.2499; 0.9908 0.4940 0.4951; 0.0178 0.2589 0.7497; 0.7372 0.7563 0.5049; 0.7623 0.2479 0.4823; 0.4958 0.7677 0.7474; 0.5100 0.7549 0.2403; 0.4816 0.4938 0.0060; 0.5096 0.2616 0.7675; 0.2596 0.9907 0.2487; 0.2325 0.7547 0.9976; 0.2288 0.7567 0.5020; 0.2324 0.2667 0.0070", "Zr": "0.0138 0.7516 0.7522; 0.9817 0.4925 0.9984; 0.0200 0.2633 0.2555; 0.7613 0.9892 0.7490; 0.7599 0.9901 0.2651; 0.7390 0.7691 0.0181; 0.7676 0.4913 0.2492; 0.7326 0.2622 0.0009; 0.4790 0.9936 0.9986; 0.4797 0.9798 0.4800; 0.2594 0.9957 0.7479; 0.2689 0.4914 0.7514; 0.2648 0.4912 0.2519; 0.2402 0.2599 0.5038", "Y": "0.7645 0.4790 0.7319; 0.5113 0.2521 0.2459", "O": "0.8526 0.8475 0.8735; 0.8811 0.8480 0.6270; 0.8646 0.8585 0.3841; 0.8718 0.8515 0.1420; 0.9211 0.5934 0.8229; 0.8242 0.5836 0.5475; 0.9349 0.5926 0.3141; 0.8129 0.5938 0.0663; 0.8711 0.3434 0.8745; 0.8975 0.3516 0.6152; 0.8791 0.3627 0.3711; 0.8847 0.3628 0.1245; 0.9250 0.0921 0.8000; 0.8157 0.0827 0.5770; 0.9155 0.1083 0.3469; 0.8034 0.1107 0.1078; 0.6096 0.8644 0.8756; 0.6227 0.9061 0.6192; 0.6116 0.8667 0.3747; 0.6294 0.9027 0.1293; 0.6184 0.6509 0.6456; 0.6713 0.6420 0.3415; 0.5725 0.6605 0.0718; 0.6105 0.3989 0.8720; 0.6380 0.3188 0.6197; 0.6457 0.3728 0.3649; 0.6331 0.3996 0.1173; 0.6739 0.1473 0.8274; 0.6509 0.1173 0.3792; 0.5615 0.1616 0.0537; 0.3565 0.8616 0.8722; 0.3785 0.8575 0.6188; 0.3610 0.8481 0.3736; 0.3836 0.8551 0.1212; 0.4380 0.5994 0.8331; 0.3243 0.6070 0.5883; 0.4280 0.5920 0.3028; 0.3168 0.5942 0.0696; 0.3672 0.3595 0.8805; 0.3845 0.3491 0.6373; 0.3624 0.3552 0.3765; 0.3747 0.3616 0.1224; 0.4292 0.0886 0.8189; 0.3426 0.0992 0.5718; 0.4238 0.0721 0.3146; 0.3139 0.0920 0.0729; 0.1197 0.8812 0.8639; 0.1329 0.8940 0.6203; 0.1093 0.8961 0.3745; 0.1420 0.8800 0.1302; 0.1778 0.6483 0.8273; 0.0692 0.6570 0.5755; 0.1785 0.6567 0.3305; 0.0622 0.6626 0.0699; 0.1169 0.3903 0.8768; 0.1390 0.3950 0.6260; 0.1211 0.3933 0.3773; 0.1311 0.4062 0.1266; 0.1758 0.1526 0.8361; 0.0794 0.1511 0.5809; 0.1790 0.1537 0.3301; 0.0783 0.1759 0.0909"}}, "notes_on_the_results": {"doubts": ["In r²SCAN and HSE06 the tetragonal cell has distorted with the cell's own period, and only 67% of the Hf and Zr that could have eight bonds keep them. That can halve its permittivity. The other methods are in a less distorted form."]}, "run_times": ["one phase's search with PET-MAD, and its r²SCAN+rVV10 relaxations in our DFT code, 6 runs (94 atoms): 650 to 6,783 s each on 8 vCPUs (AMD EPYC, AMD EPYC 9755, Intel Xeon).", "r²SCAN+rVV10 relaxations and responses to fields and strains, for 3 phases, in our DFT code (94 atoms): 8,094 s on 8 vCPUs (Intel Xeon).", "the phases relaxed again in r²SCAN, in our DFT code, with steps from PET-MAD (94 atoms): 279 s on 8 vCPUs (Intel Xeon).", "r²SCAN relaxations and responses to fields and strains, for 3 phases, in our DFT code (94 atoms): 16,599 s on 8 vCPUs (Intel Xeon).", "the phases relaxed again in PBEsol, in our DFT code, with steps from PET-MAD (94 atoms): 123 s on 8 vCPUs (AMD EPYC).", "PBEsol relaxations and responses to fields and strains, for 3 phases, in our DFT code (94 atoms): 3,821 s on 8 vCPUs (Intel Xeon).", "the phases relaxed again in LDA, in our DFT code, with steps from PET-MAD (94 atoms): 549 s on 8 vCPUs (Intel Xeon).", "LDA relaxations and responses to fields and strains, for 3 phases, in our DFT code (94 atoms): 1,506 s on 16 vCPUs (Intel Xeon).", "HSE06 relaxations and responses to fields and strains, for 3 phases, in our DFT code (94 atoms): 501 s on one H100."]}